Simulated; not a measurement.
{"formula": "Y2Rh4AlGe3", "space_group": "P-4m2", "property": "relaxed structure and formation energy", "method": {"name": "r²SCAN", "program": "dft", "known_error": "On alloys and other crystals with few anions or none in our tests, it missed measured formation enthalpies by 0.05 eV per atom and volumes by 1.5% on average. Its competing phases and elements may have used any of our builds. Put on one zero, their energies agreed within 0.13 meV per atom in nine of ten, but about one magnetic run in fifty ended in another state."}, "notes": ["A learned potential took the relaxation's first steps, and DFT finished it. No distortion of lower symmetry was looked for, except any that an order of spins or orbitals brings, so the crystal may be unstable against one.", "The hull is built from a list of measured and predicted phases of these elements, in the same method. Most of those were relaxed by a learned potential and then loosely by DFT, which in a few left the potential's cell as it was.", "In our tests the cohesive energies of 22 transition metals missed by 0.4 eV per atom on average, and a compound carries its elements' errors in proportion.", "The states at the Fermi level are averaged over about 0.1 eV.", "A label such as Rh1 counts that element's sites, in the structure's order.", "The formation energy is relative to hcp Y (ferromagnetic in r²SCAN, unlike the real metal; the moments lower that metal by about 40 meV per Y atom), fcc Rh, fcc Al and diamond Ge.", "Our list of phases has no other structure of this formula, so none was compared."], "structure": {"cell": {"a": 4.128, "c": 10.256}, "sites": [["Y", "2g", 0, 0.5, 0.25], ["Rh", "1a", 0, 0, 0], ["Rh", "1b", 0.5, 0.5, 0], ["Rh", "2g", 0, 0.5, 0.6343], ["Al", "1c", 0.5, 0.5, 0.5], ["Ge", "1d", 0, 0, 0.5], ["Ge", "2g", 0, 0.5, 0.8696]], "relaxed_in": "r²SCAN", "before_relaxation": {"source": "a calculated one from the Alexandria database", "space_group": "P-4m2", "cell": {"a": 4.163, "c": 10.305}, "sites": [["Y", "2g", 0, 0.5, 0.2493], ["Rh", "1a", 0, 0, 0], ["Rh", "1b", 0.5, 0.5, 0], ["Rh", "2g", 0, 0.5, 0.6331], ["Al", "1c", 0.5, 0.5, 0.5], ["Ge", "1d", 0, 0, 0.5], ["Ge", "2g", 0, 0.5, 0.8686]]}}, "values": {"formation_energy_eV_per_atom": -0.956, "energy_above_hull_meV_per_atom": 70, "cohesive_energy_eV_per_atom": 5.48, "band_gap_eV": 0.0, "states_at_fermi_level_per_eV_per_atom": 0.74, "unenhanced_sommerfeld_coefficient_mJ_per_K2_per_mol_of_atoms": 1.75, "density_g_per_cm3": 7.93, "volume_Å3_per_atom": 17.48, "magnetic_order": "none", "dimensions_of_bonding": 3, "is_polar": false, "nearest_neighbours_Å": {"Rh–Ge": 2.41, "Rh–Al": 2.48, "Y–Rh": 3.15}, "neighbours": {"Y": "8 Rh (4 at 3.15 and 4 at 3.29 Å), 6 Ge (4 at 3.17 and 2 at 3.29 Å) and 2 Al at 3.29 Å [1 more Ge at 3.90 Å]", "Rh1 and Rh2": "4 Ge at 2.46 Å, 4 Rh at 2.92 Å and 4 Y at 3.29 Å", "Rh3": "3 Ge (1 at 2.41 and 2 at 2.48 Å), 2 Al at 2.48 Å and 4 Y at 3.15 Å", "Al": "4 Rh at 2.48 Å, 4 Ge at 2.92 Å and 4 Y at 3.29 Å [distorted cuboctahedron]", "Ge1": "4 Rh at 2.48 Å, 4 Al at 2.92 Å and 4 Y at 3.29 Å [distorted cuboctahedron]", "Ge2": "5 Rh (1 at 2.41 and 4 at 2.46 Å) and 4 Y at 3.17 Å"}, "shortest_distances_of_other_pairs_Å": {"Ge–Ge": 3.96}, "lowest_mixture_of_other_formulas": [{"formula": "YRh2Ge2", "space_group": "I4/mmm", "share_of_atoms": 0.5, "formation_energy_eV_per_atom": -0.955, "structure_is_from": "the Materials Project"}, {"formula": "YRhGe", "space_group": "Pnma", "share_of_atoms": 0.3, "formation_energy_eV_per_atom": -1.051, "structure_is_from": "the Materials Project"}, {"formula": "RhAl", "space_group": "Pm-3m", "share_of_atoms": 0.2, "formation_energy_eV_per_atom": -1.167, "structure_is_from": "the Materials Project"}], "energy_above_that_mixture_meV_per_atom": 70}, "notes_on_the_results": {"notes": ["No lower state came from starting with parallel or opposed spins."]}, "run_times": {"relaxation_and_ground_state": ["The learned potential PET-MAD, first guess at the structure, which DFT may not use (10 atoms): 24 s on 4 vCPUs (AMD EPYC).", "r²SCAN single point, 12 runs: from 12 s (10 atoms, 216 k-points, light settings) to 47 s (20 atoms, 98 k-points, spin-polarised, light settings) on 4 vCPUs (AMD EPYC), summing to 5.0 min.", "r²SCAN single point (20 atoms, 108 k-points, spin-polarised, light settings): 25 s on 16 vCPUs (AMD EPYC).", "r²SCAN relaxation, 2 runs (10 atoms): 13 s (256 k-points, 6 steps) and 17 s (486 k-points, 5 steps) on 16 vCPUs (AMD EPYC).", "r²SCAN single point with band energies (10 atoms, 256 k-points, bands at 126 k-points): 8 s on 16 vCPUs (AMD EPYC).", "Together these used 38 vCPU-minutes."]}}